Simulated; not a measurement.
{"material": "amorphous Si₂₁Se₅₂Te₂₇", "nominal_atomic_percent": {"Se": 52.0, "Si": 21.0, "Te": 27.0}, "how_its_cells_were_made": "A learned potential (a NEP) cooled 6 melts of about 100 atoms (starting temperature 1200 K) at 0.7 K/ps, under 0.3 GPa, and another, PET-MAD, annealed them. VASP, in r²SCAN+rVV10 without spin, then relaxed each glass's atoms and volume at 0 K. The melts were cooled under a load, which was chosen to bring six trial glasses near their measured densities. So fast a quench leaves more disorder than a real glass has, and the composition may really crystallise or unmix.", "cell": "Number 4 of 6. One cell's values scatter about the glass's.", "atoms_in_the_cell": {"Se": 52, "Si": 21, "Te": 27}, "structure": {"method": "A learned potential's quench, last relaxed in r²SCAN+rVV10 by our DFT code.", "cubic_cell_side_angstrom": 14.939, "positions_angstrom": {"Se": [[11.26, 5.19, 8.5], [0.17, 9.11, 14.39], [5.43, 12.85, 9.28], [1.1, 4.37, 1.82], [8.34, 2.1, 13.14], [6.43, 14.21, 13.83], [13.65, 0.69, 11.56], [13.39, 7.78, 7.36], [0.94, 7.25, 4.35], [8.7, 8.2, 13.45], [8.78, 13.78, 10.92], [4.5, 2.91, 13.07], [0.46, 12.23, 1.89], [14.47, 3.97, 10.05], [1.79, 6.47, 12.07], [4.34, 0.24, 6.32], [4.75, 6.28, 5.34], [3.04, 11.6, 14.0], [11.8, 11.05, 7.73], [8.2, 4.34, 10.05], [11.62, 9.11, 3.95], [9.22, 8.04, 9.79], [12.68, 14.57, 6.68], [1.07, 10.09, 11.12], [11.26, 5.34, 4.52], [8.3, 6.35, 6.65], [5.03, 9.53, 7.84], [6.33, 1.21, 10.28], [8.54, 10.91, 8.07], [9.65, 14.41, 0.48], [13.42, 2.31, 3.85], [10.55, 1.48, 9.16], [14.37, 4.51, 6.55], [5.93, 6.77, 11.82], [11.07, 13.67, 4.98], [8.19, 14.64, 7.28], [14.7, 12.85, 13.33], [5.18, 5.65, 8.76], [13.34, 7.25, 11.63], [13.27, 6.67, 1.53], [9.62, 7.15, 1.81], [11.23, 3.77, 12.03], [1.88, 6.99, 7.93], [7.09, 1.75, 1.85], [14.35, 3.99, 13.54], [6.77, 10.36, 11.25], [7.34, 4.95, 14.73], [12.11, 11.52, 0.69], [2.77, 3.48, 7.06], [6.62, 3.11, 6.36], [5.64, 8.25, 0.5], [4.05, 2.85, 3.65]], "Si": [[7.46, 0.31, 12.06], [13.34, 2.91, 11.77], [6.45, 10.82, 9.04], [12.44, 12.44, 13.57], [7.62, 8.25, 11.43], [0.17, 6.65, 6.44], [3.53, 5.62, 7.17], [13.37, 4.46, 4.49], [0.35, 8.25, 12.27], [14.68, 5.75, 3.07], [7.22, 14.25, 9.3], [10.39, 3.61, 9.92], [0.99, 10.91, 13.27], [9.12, 5.98, 8.78], [6.81, 7.01, 13.93], [14.73, 5.44, 11.81], [11.55, 7.02, 2.99], [7.81, 0.78, 14.93], [9.67, 9.24, 2.77], [6.28, 5.34, 6.78], [4.47, 2.51, 5.84]], "Te": [[11.65, 14.92, 13.23], [4.16, 14.09, 3.99], [11.54, 10.86, 11.83], [12.12, 12.58, 9.7], [3.21, 0.66, 9.67], [1.42, 0.86, 14.39], [5.61, 4.49, 1.65], [14.06, 10.22, 6.79], [7.83, 12.34, 6.09], [0.64, 12.9, 5.37], [3.86, 1.74, 0.37], [9.93, 0.73, 4.09], [0.72, 0.67, 8.49], [11.97, 1.96, 7.02], [2.15, 10.6, 5.0], [3.8, 6.55, 1.01], [2.7, 11.1, 1.61], [1.29, 2.65, 3.71], [4.67, 11.38, 5.96], [6.7, 13.67, 2.92], [7.67, 9.42, 4.36], [1.01, 14.77, 2.07], [6.45, 10.92, 2.4], [2.49, 2.6, 11.58], [9.47, 11.22, 1.21], [11.27, 1.08, 1.71], [0.69, 12.88, 8.17]]}}, "density": {"method": "The volume that VASP's r²SCAN+rVV10 gave after the learned potential's quench.", "known_error": "It was about 4% under the measured density in 32 chalcogenide glasses and films.", "g_per_cm3": 4.06}, "thermal_conductivity": {"method": "Calculated by the harmonic theory of Allen and Feldman, in r²SCAN+rVV10 without spin, by our plane-wave PAW DFT code. That relaxed the cell's atoms again at its volume, to 0.003 eV/Å, and found its force constants by perturbation theory, at 300 eV and Γ. They were interpolated to 4×4×4 wavevectors. The long-ranged forces of the Born charges are left out in this cell, where the filled and empty levels at that k-point, which may be a defect's, lie within 0.5 eV, and the levels there are smeared by 0.05 eV. A mode's diffusivity sums its couplings to the others by the heat flux, and we gave that sum's delta function a Gaussian's standard deviation of 0.39 meV, which is four spacings of the lower half of the modes. The modes have Bose–Einstein statistics, and the structure is frozen at every temperature. Anharmonicity, the long free paths of sound waves, any electrons' heat and a film's interfaces are left out.", "known_error": "It usually reads low, and it failed its check on changes. For about 35 chalcogenide glasses and films at room temperature, it gave a median of about 0.75 of the measured value, and 0.6 to 1.15 for eight in ten. Most bulk selenides read about 0.7, as did Ge₂Sb₂Te₅, the best-measured film, while one laboratory's films and two Te-rich glasses mostly read high. It followed the changes among bulk Ge–Ga–Se glasses, but among like tellurides it did worse than assuming none. Other temperatures are unchecked, and many such glasses soften or crystallise below 600 K.", "at_300_k_w_per_m_k": 0.13, "along_x_y_and_z_at_300_k_w_per_m_k": [0.116, 0.149, 0.123], "by_temperature_w_per_m_k": {"100 K": 0.118, "150 K": 0.124, "200 K": 0.127, "250 K": 0.129, "300 K": 0.13, "400 K": 0.131, "500 K": 0.131, "600 K": 0.132}}, "run_times": ["r²SCAN+rVV10 relaxation, perturbation theory and Allen–Feldman sums in our DFT code (100 atoms): 1,140 s on 16 vCPUs (AMD EPYC)."]}